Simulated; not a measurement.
{"subject": "Segregation of Mo to the coincidence interface of Ir(111) with Ta-terminated WC-type TaN(0001)", "series": ["Guests at the coincidence interface of Ir(111) with Ta-terminated WC-type TaN(0001), in which the guest changes", "Mo at the interfaces of Ir (fcc), in which the other material or the faces that meet changes"], "method": "Plane-wave PAW r²SCAN, at a cutoff of 570 eV, with no spin–orbit coupling, zero-point energy or entropy. The periodic cell has 187 sites and one guest for every 1.02 nm² of the interface, 10.9 Å from its images. Its size is fixed, and its second interface, whose atoms are held, is 13.4 Å away across the Ir. The learned potential PET-MAD proposed forms at the interface from 27 starts. r²SCAN relaxed 7 of those forms, mostly the likeliest to be lowest. The perfect crystal, in a cell of 108 sites, was searched likewise. The starts had the guest both on sites and in holes, and an atom that it replaces goes to the perfect crystal. A guest beside a vacancy wasn't tried, and a large one may lie lower there. Nor was it tried on the sites of the TaN or inside that, where it may lie lower. Relaxations ran to 0.015 eV/Å, looser than the program's default, on 4 k-points with a Gaussian smearing of 0.25 eV. Each energy is a single point on 25 k-points, at a smearing of 0.15 eV, with a search for lower electronic states, extrapolated to no smearing. In those the program solves a few k-points and interpolates to the rest, which isn't its default, and the search's trials take a coarser mesh. The other cells' meshes are about as dense. The other methods are such single points on r²SCAN's lowest structures, scaled to their own volume of Ir: PBEsol (480 eV, lengths × 0.9959) and RPBE (480 eV, lengths × 1.011). Neighbours are an element's atoms up to 1.25 times as far as its nearest. A segregation energy is a form's energy less that of the guest's lowest form in the perfect crystal, so a negative one means that the interface binds it. Whether the guest would dissolve or precipitate isn't tested.", "known_errors": "In our tests on 6 cases at interfaces, twice the area moved the lowest segregation energy by 0.04 eV on average (8% of the mean size, and at most 0.11 eV), and the change in the work of separation by 0.07 eV on average (8% of the mean size, and at most 0.18 eV). Harder searches on other potentials found a form over 0.05 eV lower, in the bulk or at the interface, in none of 20 random cases, and on the faces in 4 of 20. None of those tests had a compound wire or SiO2. ", "lab_check": "Too few measurements could be compared to pass or fail our segregation energies at interfaces. Against the only one, a loosely measured enthalpy at Al's interface with Al₂O₃, r²SCAN bound the guest too weakly, by 57% of the measured size.", "clean_interface": {"method": "r²SCAN", "surface_cells_of_wire_and_partner": [16, 13], "angle_between_their_shortest_lattice_vectors_deg": 13.9, "wire_strain_percent": 0, "partner_principal_strains_percent": [2.7, 2.7], "wire_thickness_A": 13.4, "partner_thickness_A": 10.9, "wire_atoms_in_a_full_layer": 16, "wire_atoms_added_at_the_interface": 0, "wires_outer_layers": [{"atoms": 16, "spacing_from_the_partners_first_layer_A": 2.27}], "pairs_across_the_interface": {"Ir-N": {"shortest_A": 3.61}, "Ir-Ta": {"shortest_A": 2.5, "within_3.73_A": {"pairs_per_nm2": 52.7, "mean_A": 3.01}}}, "work_of_separation_J_m2": 6.1, "work_of_parting_one_layer_within_the_wire_J_m2": 3.76, "found_by": "learned potentials' searches over translations and the number of the wire's atoms, with the lowest forms relaxed in r²SCAN. The orientation and termination were chosen, and the interface was kept sharp."}, "in_the_perfect_crystal": [{"form": "in place of Ir", "r²SCAN": {"site_without_the_guest": {"neighbours": "12 Ir at a mean 2.72 Å", "Voronoi_volume_A3": 14.2}, "guest_to_neighbours_A": {"Ir": [2.7, 2.7, 2.7, 2.7, 2.7, 2.7, 2.7, 2.7, 2.7, 2.7, 2.7, 2.7]}, "guest_Voronoi_volume_A3": 14.0, "largest_move_of_the_host_A": 0.03, "guest_Bader_charge_e": 1.23}}], "at_the_interface": [{"form": "in place of Ir, 3.4 Å from the plane", "such_places_per_nm2": 0.98, "r²SCAN": {"site_without_the_guest": {"neighbours": "12 Ir at a mean 2.73 Å", "Voronoi_volume_A3": 14.3}, "guest_to_neighbours_A": {"Ir": [2.68, 2.68, 2.68, 2.7, 2.7, 2.7, 2.71, 2.71, 2.71, 2.76, 2.76, 2.76]}, "guest_Voronoi_volume_A3": 14.1, "largest_move_of_the_host_A": 0.03, "guest_Bader_charge_e": 1.21, "segregation_energy_eV": 0.14}}, {"form": "in place of Ir, 3.4 Å from the plane", "such_places_per_nm2": 2.93, "r²SCAN": {"site_without_the_guest": {"neighbours": "12 Ir at a mean 2.72 Å", "Voronoi_volume_A3": 14.3}, "guest_to_neighbours_A": {"Ir": [2.65, 2.68, 2.68, 2.69, 2.7, 2.7, 2.71, 2.72, 2.74, 2.74, 2.75, 2.81]}, "guest_Voronoi_volume_A3": 14.2, "largest_move_of_the_host_A": 0.04, "guest_Bader_charge_e": 1.2, "segregation_energy_eV": 0.2}}, {"form": "in place of Ir, 3.4 Å from the plane", "such_places_per_nm2": 2.93, "r²SCAN": {"site_without_the_guest": {"neighbours": "12 Ir at a mean 2.73 Å", "Voronoi_volume_A3": 14.4}, "guest_to_neighbours_A": {"Ir": [2.67, 2.67, 2.69, 2.69, 2.7, 2.7, 2.71, 2.72, 2.72, 2.75, 2.8, 2.85]}, "guest_Voronoi_volume_A3": 14.2, "largest_move_of_the_host_A": 0.03, "guest_Bader_charge_e": 1.2, "segregation_energy_eV": 0.24}}, {"form": "in place of Ir, 3.4 Å from the plane", "such_places_per_nm2": 2.93, "r²SCAN": {"site_without_the_guest": {"neighbours": "12 Ir at a mean 2.74 Å", "Voronoi_volume_A3": 14.6}, "guest_to_neighbours_A": {"Ir": [2.67, 2.69, 2.71, 2.71, 2.71, 2.71, 2.72, 2.73, 2.73, 2.75, 2.79, 2.85]}, "guest_Voronoi_volume_A3": 14.4, "largest_move_of_the_host_A": 0.04, "guest_Bader_charge_e": 1.19, "segregation_energy_eV": 0.25}}, {"form": "in place of Ir, 3.4 Å from the plane", "such_places_per_nm2": 2.93, "r²SCAN": {"site_without_the_guest": {"neighbours": "12 Ir at a mean 2.73 Å", "Voronoi_volume_A3": 14.4}, "guest_to_neighbours_A": {"Ir": [2.68, 2.68, 2.69, 2.69, 2.7, 2.7, 2.73, 2.73, 2.74, 2.75, 2.76, 2.78]}, "guest_Voronoi_volume_A3": 14.2, "largest_move_of_the_host_A": 0.03, "guest_Bader_charge_e": 1.2, "segregation_energy_eV": 0.26}}, {"form": "in place of Ir, 3.5 Å from the plane (the tightest site)", "such_places_per_nm2": 2.93, "r²SCAN": {"site_without_the_guest": {"neighbours": "12 Ir at a mean 2.71 Å", "Voronoi_volume_A3": 14.1}, "guest_to_neighbours_A": {"Ir": [2.65, 2.65, 2.69, 2.69, 2.7, 2.7, 2.7, 2.71, 2.73, 2.73, 2.75, 2.75]}, "guest_Voronoi_volume_A3": 14.0, "largest_move_of_the_host_A": 0.03, "guest_Bader_charge_e": 1.19, "segregation_energy_eV": 0.3}}, {"form": "in place of Ir, 1.2 Å from the plane (the roomiest site)", "such_places_per_nm2": 2.93, "r²SCAN": {"site_without_the_guest": {"neighbours": "2 Ta at a mean 2.80 Å and 9 Ir at a mean 2.74 Å", "Voronoi_volume_A3": 15.0}, "guest_to_neighbours_A": {"Ir": [2.61, 2.63, 2.63, 2.69, 2.69, 2.69, 2.73, 2.74, 2.87], "Ta": [2.64, 3.21, 3.25]}, "guest_Voronoi_volume_A3": 14.8, "largest_move_of_the_host_A": 0.1, "guest_Bader_charge_e": 0.86, "segregation_energy_eV": 1.04}}], "lowest_form": {"segregation_energy_eV": {"r²SCAN": 0.14, "PBEsol": 0.13, "RPBE": 0.13}, "agreement": "The methods agree on the sign. In r²SCAN, PBEsol and RPBE the guest prefers the bulk. They span 0.01 eV, or 7% of the largest."}, "cohesion": {"method": "The cell is parted between its two materials by 13 Å of vacuum, with a dipole correction, and relaxed. The change in the work of separation is the guest's energy on the faces less that in its lowest form at the interface (Rice and Wang's measure), so a positive one strengthens it and a negative one embrittles it. This is ideal brittle parting, with no plasticity, and it matters only as far as the guest gathers there. r²SCAN relaxed 4 of the potential's forms on the faces. The two materials stay joined at the cell's second interface.", "lab_check": "This sort missed its lab check, of the sign of a guest's effect on adhesion. With the guest in the lowest form that counted on either face, r²SCAN (in some cases r²SCAN+rVV10) had the right sign in 12 of 13 cases where it lowers a measured adhesion, and in 6 of 11 where it raises one (3 of 11 before we found values on oxides' faces unsound, and stopped counting them). With the guest kept on the wire's face those were 9 of 13 and 9 of 11. Most of the measurements are loose, and a bare face can be far more reactive than a real one.", "doubts": ["Some of these results are doubtful; see the notes after them."], "with_the_guest_on_the_face_of_the_wire": {"form": "in place of Ir, 2.1 Å beneath the outermost plane of the face of Ir", "r²SCAN": {"site_without_the_guest": {"neighbours": "12 Ir at a mean 2.71 Å", "Voronoi_volume_A3": 14.0}, "guest_to_neighbours_A": {"Ir": [2.62, 2.62, 2.62, 2.7, 2.7, 2.7, 2.7, 2.7, 2.7, 2.76, 2.76, 2.76]}, "guest_Voronoi_volume_A3": 13.8, "largest_move_of_the_host_A": 0.03, "guest_Bader_charge_e": 1.27, "change_in_work_function_eV": -0.04, "segregation_energy_eV": -0.24}, "change_in_work_of_separation_eV_per_guest": {"r²SCAN": -0.38, "PBEsol": -0.33, "RPBE": -0.35}}, "with_the_guest_on_the_face_of_the_other_material": {"form": "added, 1.9 Å beyond the outermost plane of the face of TaN", "r²SCAN": {"guest_to_neighbours_A": {"Ta": [2.57, 2.57, 2.57]}, "largest_move_of_the_host_A": 0.06, "guest_Bader_charge_e": -0.56, "change_in_work_function_eV": -0.56}}, "notes_on_the_results": {"doubts": ["In r²SCAN, on the faces, the cell without the guest is magnetic, which may be an artefact.", "The clean Ir parts more easily within itself, so this isn't where the joint would break, and its own atoms may also gain by staying on the other face."]}}, "structure": {"about": "The lowest form at the interface, relaxed in r²SCAN, in Å, from the guest outwards. The interface is normal to z.", "cell": [[10.875, 0.0, 0.0], [-5.437, 9.418, 0.0], [-5.437, 3.139, 24.319]], "atoms": "Mo 0.00 0.00 0.00; Ir -1.37 2.30 -0.01; Ir -1.31 -2.34 -0.01; Ir 2.68 0.04 -0.01; Ir 1.38 -2.32 -0.03; Ir -2.70 -0.03 -0.03; Ir 1.32 2.36 -0.04; Ir 0.01 -1.56 -2.22; Ir -1.35 0.77 -2.22; Ir 1.34 0.79 -2.22; Ir 1.37 -0.75 2.27; Ir -1.33 -0.81 2.28; Ir -0.03 1.56 2.27; Ir 2.74 -1.56 -2.23; Ir -2.72 -1.59 -2.23; Ir -0.02 3.16 -2.23; Ir 2.68 1.68 2.23; Ir -2.80 1.48 2.23; Ir 0.12 -3.17 2.23; Ta 0.00 0.00 4.50; Ir -2.70 -3.05 2.28; Ir -1.29 3.87 2.27; Ir 3.99 -0.81 2.28; Ir 0.05 -4.69 -0.08; Ir -4.09 2.30 -0.08; Ir 4.04 2.39 -0.08; Ir -1.37 -0.79 -4.42; Ir 0.00 1.58 -4.42; Ir 1.37 -0.79 -4.42; Ir 0.01 4.70 0.01; Ir 4.07 -2.36 0.01; Ir -4.08 -2.34 0.01; Ir -1.35 -3.92 -2.25; Ir 4.07 0.79 -2.25; Ir -2.72 3.13 -2.25; Ir 1.38 -3.91 -2.26; Ir -4.08 0.76 -2.26; Ir 2.70 3.15 -2.26; Ir 2.76 -3.27 2.30; Ir 1.45 4.03 2.30; Ir -4.22 -0.76 2.31; Ir 5.40 -0.01 -0.03; Ir -2.71 -4.67 -0.03; Ir -2.69 4.68 -0.03; Ta 2.11 -2.12 4.52; Ta -2.89 -0.77 4.52; Ta 0.78 2.89 4.52; Ta -0.94 -2.94 4.51; Ta -2.08 2.28 4.50; Ta 3.02 0.66 4.51; Ir -2.72 1.60 -4.48; Ir 2.75 1.56 -4.48; Ir -0.02 -3.16 -4.48; Ir -4.05 3.83 2.09; Ir 5.44 -1.57 -2.22; Ir 4.08 -3.92 -2.22; Ir -4.07 -0.79 -4.46; Ir 1.36 3.92 -4.46; Ir 2.72 -3.13 -4.46; Ir 4.09 -0.80 -4.46; Ir -1.36 3.95 -4.46; Ir -2.74 -3.15 -4.46; Ir -5.53 1.59 2.09; N 0.40 -1.69 5.95; N 1.26 1.19 5.95; N -1.66 0.50 5.95; Ir 0.00 0.00 -6.58; Ir -5.44 3.14 -2.27; Ir 5.44 -3.14 2.40; Ta -4.89 1.41 4.50; N -0.83 3.41 6.00; N -2.54 -2.43 6.00; N 3.37 -0.98 6.00; Ta 5.10 -1.47 4.55; Ta -3.82 -3.68 4.55; Ta -1.28 5.15 4.55; Ir -2.70 0.05 -6.65; Ir 1.31 -2.37 -6.65; Ir 1.40 2.31 -6.65; Ir -1.41 -2.37 -6.65; Ir 2.76 -0.04 -6.65; Ir -1.34 2.41 -6.65; Ir -5.42 1.56 -4.47; Ir -4.08 3.94 -4.47; Ta 0.00 0.00 7.37; N -3.75 2.69 5.96; N 2.50 -3.83 5.99; N 2.06 4.08 5.99; N -4.57 -0.25 5.99; Ta -4.21 4.48 4.50; Ir 5.44 -3.14 -4.47; Ta 2.08 -2.17 7.39; Ta -2.92 -0.72 7.39; Ta 0.84 2.89 7.39; Ta -0.85 -2.90 7.38; Ta -2.09 2.19 7.38; Ta 2.94 0.72 7.38; Ir -6.73 4.00 2.09; Ir 6.79 -3.92 -2.22; Ir 4.07 -2.37 -6.69; Ir -0.03 -4.72 -6.69; Ir -4.07 2.39 -6.69; Ir 4.10 2.33 -6.69; Ir 2.69 -4.69 -6.68; Ir 5.47 0.01 -6.68; N 5.44 -3.14 6.02; Ir -1.27 0.86 -8.79; Ir -0.11 -1.53 -8.79; Ir 1.38 0.67 -8.79; N -1.67 0.49 8.81; N 0.41 -1.69 8.81; N 1.26 1.20 8.81; Ir -6.81 3.91 -4.47; Ta -5.01 1.45 7.38; Ta 5.03 -1.45 7.40; Ta -3.77 -3.63 7.40; Ta -1.26 5.08 7.40; N -6.67 1.90 5.96; Ta -7.21 3.53 4.50; Ir -2.78 -1.47 -8.92; Ir 2.66 -1.67 -8.92; Ir 0.11 3.14 -8.92; N 3.34 -0.97 8.82; N -2.51 -2.41 8.82; N -0.84 3.38 8.82; Ta -4.19 4.35 7.38; N -5.89 4.82 5.96; Ir 6.79 -2.34 -6.69; Ir 5.46 -4.71 -6.69; Ir -3.94 0.89 -9.00; Ir 2.75 2.97 -9.00; Ir 1.20 -3.86 -9.00; Ir 4.16 0.68 -8.98; Ir -2.67 3.26 -8.98; Ir -1.49 -3.95 -8.98; N -4.59 -0.23 8.82; N -3.76 2.67 8.82; Ta 0.00 0.00 10.25; Ir 5.43 -1.61 -8.98; Ir 4.12 -3.91 -8.98; Ta 2.08 -2.17 10.25; Ta 0.84 2.89 10.25; Ta -2.92 -0.72 10.25; Ta -0.85 -2.90 10.25; Ta 2.94 0.72 10.25; Ta -2.09 2.19 10.25; N 5.44 -3.14 8.82; N -2.94 5.56 8.82; Ta -7.11 3.61 7.38; Ir -5.44 3.14 -9.06; N -6.68 1.93 8.82; Ta -1.78 0.39 -11.19; Ta 0.56 -1.74 -11.19; Ta 1.23 1.35 -11.19; Ta -1.26 5.08 10.24; Ta -5.01 1.45 10.26; Ir 8.15 -4.74 -6.68; N -5.86 4.83 8.82; Ta 3.36 -0.85 -11.19; N -1.67 0.50 11.67; N 1.26 1.19 11.67; N 0.40 -1.69 11.67; Ta -5.85 -1.45 10.24; Ir 6.76 -3.89 -8.98; Ta -4.19 4.35 10.26; Ta 2.56 -3.92 -11.20; Ta -3.83 2.60 -11.22; Ta 4.16 2.02 -11.22; Ta -0.33 -4.61 -11.22; N 3.37 -0.98 11.64; N -2.54 -2.43 11.64; N -0.83 3.41 11.64; N -4.57 -0.26 11.64; N -3.76 2.70 11.68; Ta 6.20 -0.25 -11.20; Ta 5.44 -3.14 -11.21; Ta -7.11 3.61 10.26; N -8.78 4.09 8.82; N 5.44 -3.14 11.62; N -2.93 5.59 11.64; Ta 4.50 -6.08 -11.19; N -6.66 1.90 11.68; N -5.90 4.82 11.68; Ta 8.45 -2.49 -11.19; Ta 7.55 -5.25 -11.20; Ta -9.21 5.79 10.24; N -8.81 4.08 11.64"}, "run_times": ["relaxations with the learned potential PET-MAD, which propose the guest's sites, 3 runs (108 to 187 atoms): 116 to 257 s each on 16 vCPUs (AMD EPYC, Intel Xeon).", "r²SCAN relaxation, 4 runs (108 to 109 atoms): 135 to 540 s each on 8 vCPUs (AMD EPYC, Intel Xeon).", "r²SCAN single point, with a search for lower electronic states, in the DFT code, 2 runs (108 atoms): 302 to 550 s each on 16 vCPUs (AMD EPYC).", "PBEsol stresses of the perfect crystal, for its lattice, in the DFT code (1 atoms): 5 s on 16 vCPUs (AMD EPYC).", "PBEsol single point, with a search for lower electronic states, in the DFT code, 2 runs (108 to 187 atoms): 349 to 812 s each on 16 vCPUs (Intel Xeon).", "PBEsol single point, with a search for lower electronic states, in the DFT code, 3 runs (108 to 187 atoms): 21 to 55 s each on one H200.", "RPBE stresses of the perfect crystal, for its lattice, in the DFT code (1 atoms): 5 s on 16 vCPUs (AMD EPYC).", "RPBE single point, with a search for lower electronic states, in the DFT code, 2 runs (108 to 187 atoms): 298 to 1,566 s each on 16 vCPUs (Intel Xeon).", "RPBE single point, with a search for lower electronic states, in the DFT code, 3 runs (108 to 187 atoms): 22 to 76 s each on one H200.", "r²SCAN relaxation, 9 runs (187 atoms): 408 to 1,462 s each on 16 vCPUs (AMD EPYC, AMD EPYC 9755, Intel Xeon, Intel Xeon 6975P-C).", "r²SCAN single point, with a search for lower electronic states, in the DFT code, 8 runs (187 atoms): 1,065 to 1,683 s each on 32 vCPUs (AMD EPYC, Intel Xeon).", "r²SCAN relaxation (187 atoms): 54 s on one H200.", "r²SCAN relaxation, 5 runs (187 to 188 atoms): 57 to 95 s each on one H100.", "r²SCAN single point, with a search for lower electronic states, in the DFT code (187 atoms): 296 s on one H200.", "r²SCAN single point, with a search for lower electronic states, in the DFT code, 2 runs (187 to 188 atoms): 299 to 651 s each on one H100.", "PBEsol single point, with a search for lower electronic states, in the DFT code, 2 runs (187 to 188 atoms): 59 to 83 s each on one H100.", "RPBE single point, with a search for lower electronic states, in the DFT code, 2 runs (187 to 188 atoms): 83 to 84 s each on one H100."]}